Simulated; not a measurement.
{"material": "GeBi₂Te₄ on BiTeI", "family": "stacked monolayers of unlike semiconductors", "design": {"first": "BiTeI", "second": "GeBi2Te4"}, "what": "The band offsets of one monolayer on another. The barrier for an electron is the second sheet's conduction edge less the first's, and for a hole the first's valence edge less the second's. Where a sheet's two faces are of different elements, the one named last faces the other sheet. A polar sheet's free structure may be given either way up. No sheet's stability was tested. Structures are Cartesian, in Å.", "method": "The programs are VASP 6.6.1 (our patched build r9) and our DFT code, both without spin polarisation. Each free sheet is relaxed in r²SCAN+rVV10 in VASP, within its structure type, after a rough relaxation in PBEsol. Its band edges against the vacuum are from HSE06 in VASP, plus a shift by spin–orbit coupling. Its r²SCAN edges, which are given for comparison, are also VASP's, without the coupling. For BiTeI, the spin–orbit shift is the difference between HSE06's bands with and without the coupling, in our DFT code. That sheet's bands are then interpolated onto a finer k-mesh, with the help of r²SCAN's bands with the coupling, also from our DFT code. The rise in the vacuum level across BiTeI is from HSE06 in VASP, plus what the coupling adds to it in our DFT code's HSE06. For GeBi₂Te₄, the spin–orbit shift is the difference between HSE06's bands with and without the coupling, in our DFT code. That sheet's bands are then interpolated onto a finer k-mesh, with the help of r²SCAN's bands with the coupling, also from our DFT code. A slightly strained common cell gives the spacing, the binding and the dipole that joining makes, which is added to the offsets. The stack is relaxed in r²SCAN+rVV10 in VASP, with no dipole correction. Its binding and dipole are from single points in r²SCAN+rVV10 in our DFT code, with a dipole correction and without spin–orbit coupling. The common cell stands for a twisted or incommensurate stack, on which the spacing and binding depend. The sheets' mixing of states and screening of each other are left out, as are excitons, and an alloy is one ordered cell. The check against measurements used only VASP, with spin–orbit shifts from r²SCAN, so the steps in our DFT code are untested against measurement.", "check_against_measurements": {"summary": "No barrier for electrons was scored against a measurement in this family. Five between dichalcogenides of Mo, W or Pt were missed by 0.07 eV on average (Baranowski 2017, Li 2021, Catanzaro 2023, Zhao 2024, Zhang 2025). The one that was found for another sheet, from MoS₂ into BN, is converted from two measurements for holes that disagree (Xing 2020, Huberich 2026), and the calculation is 1.3 eV under their mean. The barrier for holes failed its check, mostly through doubtful measurements that it missed by up to 2.8 eV, as from WSe₂ into SnS₂ (Zribi 2019). It was 0.4 to 0.5 eV too small into BN from three dichalcogenides (Ulstrup 2019, Sushko 2020, Magorrian 2022), and 0.4 too large from MoSe₂ into PbI₂ (Xiao 2020). From WS₂ into GaS it is 0.97 eV, against 0.58 for stoichiometric GaS and 0.92 for a sulphur-poor film (Lu 2021). The least change below is a guess from those misses. No binding energy was checked.", "properties": {"barrier for electrons": {"bar": "unchecked", "least_change_taken_as_resolved": "0.6 eV"}}, "failed": {"barrier for holes": "an error in a change of 1.12 eV, against a bar of 0.35 and 1.07 for predicting no change, mostly through three doubtful measurements among nine"}}, "caution": "Some of these results are doubtful; see the notes after them.", "first": {"name": "BiTeI", "formula": "BiTeI", "structure_type": "octahedra, like CdI₂", "edges_against_the_facing_vacuum_eV": {"r2SCAN": {"valence": -6.195, "conduction": -4.311}, "HSE06": {"valence": -6.44, "conduction": -4.316}, "HSE06_with_spin_orbit_shift": {"valence": -6.296, "conduction": -5.323}}, "edges_in_this_cell's_zone": ["0.24 Å⁻¹ from Γ", "0.07 Å⁻¹ from Γ"], "gap_eV": 0.974, "least_direct_gap_eV": 1.144, "vacuum_rise_from_far_to_facing_side_eV": 0.572, "before_relaxing": {"symbols": ["I", "Bi", "Te"], "cell": [[4.3043, 0.0, 0.0], [-2.15215, 3.727633, 0.0], [0.0, 0.0, 17.378938]], "positions": [[0.0, 2.485089, 7.0], [0.0, 0.0, 8.698362], [2.15215, 1.242544, 10.378938]]}, "relaxed": {"symbols": ["I", "Bi", "Te"], "cell": [[4.355657, 0.0, 0.0], [-2.177829, 3.77211, 0.0], [0.0, 0.0, 17.788384]], "positions": [[-0.0, 2.51474, 7.0], [-0.0, 0.0, 9.077752], [2.177829, 1.25737, 10.788384]]}}, "second": {"name": "GeBi2Te4", "formula": "GeBi2Te4", "structure_type": "seven planes, like GeBi₂Te₄", "edges_against_the_facing_vacuum_eV": {"r2SCAN": {"valence": -5.325, "conduction": -4.1}, "HSE06": {"valence": -5.469, "conduction": -4.064}, "HSE06_with_spin_orbit_shift": {"valence": -5.32, "conduction": -4.788}}, "edges_in_this_cell's_zone": ["0.39 Å⁻¹ from Γ", "Γ"], "gap_eV": 0.532, "least_direct_gap_eV": 0.641, "vacuum_rise_from_far_to_facing_side_eV": -0.0, "before_relaxing": {"symbols": ["Ge", "Te", "Te", "Bi", "Bi", "Te", "Te"], "cell": [[4.359044, 0.0, 0.0], [-2.179522, 3.775043, 0.0], [0.0, 0.0, 25.003277]], "positions": [[0.0, -0.0, 12.501639], [0.0, 2.516695, 10.839221], [2.179522, 1.258348, 14.164056], [2.179522, 1.258348, 8.738239], [0.0, 2.516695, 16.265038], [0.0, -0.0, 7.0], [0.0, -0.0, 18.003277]]}, "relaxed": {"symbols": ["Ge", "Te", "Te", "Bi", "Bi", "Te", "Te"], "cell": [[4.322099, 0.0, 0.0], [-2.161049, 3.743047, 0.0], [0.0, 0.0, 25.002492]], "positions": [[0.0, 0.0, 12.501247], [0.0, 2.495365, 10.846058], [2.161049, 1.247682, 14.156435], [2.161049, 1.247682, 8.742916], [-0.0, 2.495365, 16.259577], [0.0, 0.0, 7.000001], [0.0, 0.0, 18.002493]]}}, "alignment": "type II, with electrons in BiTeI and holes in GeBi₂Te₄, 0.00 eV apart", "barriers_from_first_into_second_eV": {"electron": 0.529, "hole": -0.971}, "stack": {"principal_strains": [[-0.0038, -0.0038], [0.0039, 0.0039]], "spacing_A": 3.645, "rigid_binding_meV_per_A2": 11.9, "rise_of_second_sheet_by_the_dipole_eV": -0.006, "before_relaxing": {"symbols": ["I", "Bi", "Te", "I", "Bi", "Te", "I", "Bi", "Te", "I", "Bi", "Te", "I", "Bi", "Te", "I", "Bi", "Te", "I", "Bi", "Te", "Ge", "Te", "Te", "Bi", "Bi", "Te", "Te", "Ge", "Te", "Te", "Bi", "Bi", "Te", "Te", "Ge", "Te", "Te", "Bi", "Bi", "Te", "Te", "Ge", "Te", "Te", "Bi", "Bi", "Te", "Te", "Ge", "Te", "Te", "Bi", "Bi", "Te", "Te", "Ge", "Te", "Te", "Bi", "Bi", "Te", "Te", "Ge", "Te", "Te", "Bi", "Bi", "Te", "Te"], "cell": [[11.479678, 0.0, 0.0], [-5.739839, 9.941692, 0.0], [0.0, 0.0, 32.417876]], "positions": [[4.919862, 0.946828, 10.788384], [7.379793, 1.420242, 8.710632], [5.739839, 3.313898, 7.0], [4.099885, 5.207553, 10.788384], [6.559816, 5.680967, 8.710632], [4.919862, 7.574623, 7.0], [0.819977, 2.36707, 10.788384], [3.279908, 2.840483, 8.710632], [1.639954, 4.73414, 7.0], [3.279908, 9.468279, 10.788384], [0.0, 0.0, 8.710632], [9.839724, 1.893656, 7.0], [0.0, 6.627795, 10.788384], [2.459931, 7.101209, 8.710632], [0.819977, 8.994865, 7.0], [8.19977, 3.787312, 10.788384], [-0.819977, 4.260725, 8.710632], [-2.459931, 6.154382, 7.0], [-4.099885, 8.048037, 10.788384], [-1.639954, 8.52145, 8.710632], [2.459931, 0.473415, 7.0], [8.50977, 3.010483, 19.91663], [6.869816, 1.116827, 21.571819], [6.04984, 3.483897, 18.261442], [6.04984, 3.483897, 23.674961], [6.869816, 1.116827, 16.1583], [8.50977, 3.010483, 25.417876], [8.50977, 3.010483, 14.415384], [5.229862, 5.850967, 19.91663], [3.589908, 3.957311, 21.571819], [2.769932, 6.324381, 18.261442], [2.769932, 6.324381, 23.674961], [3.589908, 3.957311, 16.1583], [5.229862, 5.850967, 25.417876], [5.229862, 5.850967, 14.415384], [4.409885, 1.590242, 19.91663], [-2.969908, 9.638278, 21.571819], [1.949955, 2.063655, 18.261442], [1.949955, 2.063655, 23.674961], [-2.969908, 9.638278, 16.1583], [4.409885, 1.590242, 25.417876], [4.409885, 1.590242, 14.415384], [1.949954, 8.69145, 19.91663], [0.31, 6.797794, 21.571819], [-0.509976, 9.164864, 18.261442], [-0.509976, 9.164864, 23.674961], [0.31, 6.797794, 16.1583], [1.949954, 8.69145, 25.417876], [1.949954, 8.69145, 14.415384], [1.129977, 4.430725, 19.91663], [-0.509977, 2.537069, 21.571819], [-1.329953, 4.904139, 18.261442], [-1.329953, 4.904139, 23.674961], [-0.509977, 2.537069, 16.1583], [1.129977, 4.430725, 25.417876], [1.129977, 4.430725, 14.415384], [0.31, 0.17, 19.91663], [4.409885, 8.218036, 21.571819], [9.329748, 0.643414, 18.261442], [9.329748, 0.643414, 23.674961], [4.409885, 8.218036, 16.1583], [0.31, 0.17, 25.417876], [0.31, 0.17, 14.415384], [-2.149931, 7.271209, 19.91663], [7.689793, 5.377553, 21.571819], [6.869817, 7.744622, 18.261442], [6.869817, 7.744622, 23.674961], [7.689793, 5.377553, 16.1583], [-2.149931, 7.271209, 25.417876], [-2.149931, 7.271209, 14.415384]]}, "relaxed": {"symbols": ["I", "Bi", "Te", "I", "Bi", "Te", "I", "Bi", "Te", "I", "Bi", "Te", "I", "Bi", "Te", "I", "Bi", "Te", "I", "Bi", "Te", "Ge", "Te", "Te", "Bi", "Bi", "Te", "Te", "Ge", "Te", "Te", "Bi", "Bi", "Te", "Te", "Ge", "Te", "Te", "Bi", "Bi", "Te", "Te", "Ge", "Te", "Te", "Bi", "Bi", "Te", "Te", "Ge", "Te", "Te", "Bi", "Bi", "Te", "Te", "Ge", "Te", "Te", "Bi", "Bi", "Te", "Te", "Ge", "Te", "Te", "Bi", "Bi", "Te", "Te"], "cell": [[11.479678, 0.0, 0.0], [-5.739839, 9.941692, 0.0], [0.0, 0.0, 32.443295]], "positions": [[4.93068, 0.933079, 10.787442], [7.37856, 1.416938, 8.712225], [5.739314, 3.313955, 7.001637], [4.085676, 5.198496, 10.805324], [6.564825, 5.681456, 8.717156], [4.917241, 7.576989, 7.000025], [0.819968, 2.364464, 10.8231], [3.276538, 2.843895, 8.71617], [1.64073, 4.735367, 7.001054], [3.292424, 9.475926, 10.813752], [-0.001595, -0.000907, 8.723942], [9.842411, 1.89513, 7.000461], [0.003149, 6.628951, 10.826003], [2.460864, 7.098123, 8.719432], [0.818969, 8.994261, 7.000798], [8.192718, 3.803867, 10.787913], [-0.820881, 4.261102, 8.718126], [-2.460467, 6.151754, 7.000378], [-4.104761, 8.048213, 10.825319], [-1.638795, 8.524448, 8.719416], [2.461109, 0.471593, 7.0], [8.509999, 3.017909, 19.947829], [6.869575, 1.116971, 21.607948], [6.0504, 3.483847, 18.293191], [6.050189, 3.483101, 23.706086], [6.871732, 1.113451, 16.200223], [8.509989, 3.010252, 25.443295], [8.51501, 2.996793, 14.473868], [5.229905, 5.846833, 19.949456], [3.590557, 3.957596, 21.606983], [2.769748, 6.326194, 18.297717], [2.770422, 6.323896, 23.707827], [3.585718, 3.960144, 16.193952], [5.230044, 5.851219, 25.443216], [5.243033, 5.856204, 14.458847], [4.407611, 1.590158, 19.949275], [-2.970241, 9.638643, 21.606438], [1.952522, 2.064308, 18.293888], [1.949281, 2.063646, 23.707668], [-2.974105, 9.634589, 16.190857], [4.409921, 1.590872, 25.442913], [4.400345, 1.60342, 14.47426], [1.944768, 8.68541, 19.949012], [0.309522, 6.79771, 21.606129], [-0.512709, 9.164407, 18.295692], [-0.50898, 9.16606, 23.707756], [0.309995, 6.797061, 16.184848], [1.949343, 8.690975, 25.443188], [1.938454, 8.684195, 14.452089], [1.128915, 4.431147, 19.94792], [-0.509506, 2.535859, 21.606123], [-1.329273, 4.902421, 18.297734], [-1.33, 4.903907, 23.708299], [-0.506255, 2.534638, 16.190059], [1.129575, 4.430688, 25.443258], [1.131972, 4.435981, 14.44237], [0.316986, 0.172293, 19.952656], [4.410605, 8.218462, 21.605995], [9.329542, 0.644028, 18.292526], [9.328985, 0.64341, 23.706601], [4.411608, 8.220944, 16.18985], [0.310228, 0.169907, 25.442925], [0.307421, 0.168527, 14.440401], [-2.14853, 7.270699, 19.948243], [7.689883, 5.377732, 21.606943], [6.869292, 7.743839, 18.291417], [6.86885, 7.744844, 23.708604], [7.689758, 5.382676, 16.194877], [-2.149688, 7.270806, 25.443278], [-2.146392, 7.270066, 14.443857]]}}, "notes_on_the_results": {"warnings": ["Whatever its alignment is said to be, the junction has next to no gap, by HSE06's or r²SCAN's edges or at the k-points of the strained stack. Electrons can then cross between the sheets, which the stack's coarse k-mesh counts badly, so the dipole, the barriers and the type of alignment are unreliable."]}, "run_times": ["HSE06 bands of a free sheet in our DFT code, on 12×12 k-points, 2 runs (3 to 7 atoms): 35 to 44 s each on 16 vCPUs (Intel Xeon).", "HSE06 bands of a free sheet with spin–orbit coupling in our DFT code, on 12×12 k-points, 2 runs (3 to 7 atoms): 598 to 2,138 s each on 16 vCPUs (Intel Xeon).", "r²SCAN bands of a free sheet with spin–orbit coupling in our DFT code, on 24×24 k-points, 2 runs (3 to 7 atoms): 29 to 79 s each on 16 vCPUs (Intel Xeon).", "single point in r²SCAN+rVV10, in our DFT code, 2 runs (49 to 70 atoms): 70 to 95 s each on 16 vCPUs (AMD EPYC, Intel Xeon).", "single point in r²SCAN+rVV10, in our DFT code (21 atoms): 33 s on 8 vCPUs (AMD EPYC)."]}